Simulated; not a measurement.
{"property": "migration barrier, by several methods", "host": "GaN", "host_structure": "wurtzite", "defect": "interstitial Li", "charge": 1, "unpaired_electrons": 0, "definition": "The highest point of the lowest path that was found on which the guest can travel without end in at least one direction, counted from the defect's lowest form (a form is a relaxed local minimum), at a fixed charge and spin. As for diffusion in equilibrium, the path needn't pass through that form, though a guest that starts there has to get out of it first. The guest may take a host atom's site while that atom stays beside it (within 3.3 Å for the lowest form, unless the path has a lower one, and about 4.7 Å on the way, or 0.3 Å more in the larger cell). It leaves out the energy to form the defect, and any trapping at others. That path is r²SCAN's, for travel along [0 0 1]. Only this charge was tried. It needn't be the stable one at a given Fermi level.", "in_every_method": "The structures are r²SCAN's, in fixed supercells on the host's r²SCAN lattice, and the other methods' values are at those. A method shares the doubts of those that it builds on. There is no zero-point, thermal or spin–orbit term, and the two functionals have no added dispersion term. The values are for supercells with no spin polarisation, and a state with opposite moments on two parts of the defect can be lower. A charged cell has a uniform background, and no correction, which would nearly cancel in a barrier.", "check_against_measurements": "Only the two functionals were set against measurements of anything like this defect. The search can miss a lower form or path, which no later method would mend, and a measured barrier can include trapping or be along a harder direction.", "methods": [{"method": "r²SCAN", "program": "dft", "how": "Plane-wave PAW DFT, on the host's r²SCAN lattice, with the supercell fixed and all atoms free. Forms were relaxed from many starts and joined by climbing-image elastic bands, in r²SCAN at 420 eV, in 96 sites with one mean-value k-point. The search then went on from its low forms and hops in 300 sites with one mean-value k-point. In all it took 46 relaxations and 19 bands in r²SCAN. r²SCAN's barrier is from single points on the deciding structures, at 520 eV with 2×2×2 k-points. Those runs were made earlier, and aren't among the times below.", "known_error": "It missed 10 loosely measured barriers of interstitials, most in nitrides, by 0.43 eV on average (at worst 1.15 too low).", "barrier_eV": 1.18}, {"method": "HSE06", "program": "dft", "how": "r²SCAN's value, plus the change from r²SCAN to HSE06 in self-consistent single points, in 96 sites at 520 eV with one mean-value k-point.", "known_error": "With its own structures it did about as well as r²SCAN on those.", "barrier_eV": 1.18}, {"method": "RPA+ on r²SCAN's orbitals", "program": "dft", "how": "r²SCAN's value, plus the change from r²SCAN to exact exchange with random-phase correlation and a local short-range correction, evaluated once on r²SCAN's orbitals. That is for the whole cell of 96 sites at 500 eV, without the cores' correlation, at the one k-point (½, ½, 0).", "known_error": "It wasn't checked on this sort of defect, and was no nearer than r²SCAN to other guests' measured barriers. Another k-point moved its change by up to 0.24 eV in a test with a small gap, and by 0.03 or less in four others.", "barrier_eV": 1.2, "each_run_with_its_scf": ["31.1 minutes on 32 vCPUs, with 26 GiB", "27.9 minutes on 32 vCPUs, with 26 GiB"]}, {"method": "RPA+ on HSE06's orbitals", "program": "dft", "how": "HSE06's value, plus the change from HSE06 to exact exchange with random-phase correlation and a local short-range correction, evaluated once on HSE06's orbitals. That is for the whole cell of 96 sites at 500 eV, without the cores' correlation, at the one k-point (½, ½, 0).", "known_error": "It wasn't checked on this sort of defect, and was no nearer than r²SCAN to other guests' measured barriers. Other k-points moved its change by up to 0.05 eV in five hops in Si and Ge.", "barrier_eV": 1.2, "each_run_with_its_scf": ["35.3 minutes on 32 vCPUs, with 34 GiB", "36.8 minutes on 32 vCPUs, with 34 GiB"]}, {"method": "CCSD(T) embedded in RPA+", "program": "dft", "how": "The value in RPA+ on HSE06's orbitals, plus the change when coupled cluster with singles, doubles and perturbative triples replaces it for 56 electrons on and around 1 Li, 3 N and 3 Ga, in the same cell and at the same k-point. It keeps about 8 to 11 virtual natural orbitals for each occupied one, with an MP2 correction for more. The rest of the crystal stays in RPA+.", "known_error": "It wasn't checked on this sort of defect, and was no nearer than r²SCAN to other guests' measured barriers. A larger region or more virtual orbitals moved it by up to 0.03 eV in five simple closed-shell hops.", "barrier_eV": 1.21, "each_run_with_its_scf_and_rpa": ["60.9 minutes on 32 vCPUs, with 40 GiB", "72.8 minutes on 32 vCPUs, with 40 GiB"]}], "warnings_in_those_runs": {"correlation_precision": "With these settings, the correlated method runs partly below double precision."}, "structures": {"about": "r²SCAN's places in the smaller cell, in Å, of the atoms near the change, at the minimum and then at the saddle, where like atoms are paired by nearness. The saddle needn't lie beside the minimum, so the arrows needn't show a single hop, and an atom's periodic image may be nearer to the guest than the place that is shown. A star marks CCSD(T)'s region.", "unit_cell_ang": [[3.183, 0.0, 0.0], [-1.591, 2.757, 0.0], [0.0, 0.0, 5.183]], "supercell_ang": [[0.0, 0.0, -10.367], [9.549, -5.513, 0.0], [-9.549, -5.513, 0.0]], "atoms": ["Li* 0.00 0.00 0.00 → 0.00 0.00 1.26", "N* -1.56 -0.90 0.72 → -1.56 -0.90 0.77", "N* 0.00 1.80 0.73 → 0.00 1.80 0.77", "N* 1.56 -0.90 0.73 → 1.56 -0.90 0.77", "Ga* -1.66 0.96 1.44 → -1.79 1.04 1.41", "Ga* 0.00 -1.91 1.44 → 0.00 -2.07 1.41", "Ga* 1.66 0.96 1.44 → 1.79 1.03 1.41", "Ga 0.00 1.93 -1.28 → 0.00 1.84 -1.20", "Ga -1.67 -0.97 -1.28 → -1.59 -0.92 -1.20", "Ga 1.68 -0.97 -1.28 → 1.59 -0.92 -1.20", "N 1.58 0.91 -1.83 → 1.60 0.92 -1.83", "N -1.58 0.91 -1.83 → -1.60 0.92 -1.83", "N 0.00 -1.82 -1.83 → 0.00 -1.84 -1.83", "N -1.60 0.92 3.36 → -1.60 0.92 3.33", "N 0.00 -1.85 3.36 → 0.00 -1.85 3.33", "N 1.60 0.92 3.36 → 1.60 0.92 3.33", "Ga -1.60 -0.92 3.99 → -1.60 -0.93 3.97", "Ga 0.00 1.84 3.99 → 0.00 1.85 3.97", "Ga 1.60 -0.92 3.99 → 1.60 -0.93 3.98"]}, "run_times": ["r²SCAN single point, in the DFT code, 2 runs (97 atoms): 11 to 12 s each on 16 vCPUs (AMD EPYC).", "HSE06 single point, in the DFT code, 2 runs (97 atoms): 46 to 56 s each on 16 vCPUs (AMD EPYC).", "RPA+ single point on r²SCAN's orbitals, in the DFT code, 2 runs (97 atoms): 1,673 to 1,866 s each on 32 vCPUs (AMD EPYC).", "RPA+ single point on HSE06's orbitals, in the DFT code, 2 runs (97 atoms): 2,117 to 2,212 s each on 32 vCPUs (AMD EPYC).", "CCSD(T) within RPA+ single point on HSE06's orbitals, in the DFT code, 2 runs (97 atoms): 3,652 to 4,370 s each on 32 vCPUs (AMD EPYC)."]}